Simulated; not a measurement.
{"formula": "Gd2ZnO4", "space_group": "C2/m", "property": "relaxed structure and formation energy", "method": {"name": "r²SCAN", "program": "dft", "known_error": "On oxides and halides in our tests, it missed measured formation enthalpies by 0.07 eV per atom and volumes by 1% on average. Its competing phases and elements may have used any of our builds. Put on one zero, their energies agreed within 0.13 meV per atom in nine of ten, but about one magnetic run in fifty ended in another state."}, "notes": ["A learned potential took the relaxation's first steps, and DFT finished it. No distortion of lower symmetry was looked for, except any that an order of spins or orbitals brings, so the crystal may be unstable against one.", "The hull is built from a list of measured and predicted phases of these elements, in the same method. Most of those were relaxed by a learned potential and then loosely by DFT, which in a few left the potential's cell as it was.", "A label such as Gd1 counts that element's sites, in the structure's order.", "The formation energy is relative to ferromagnetic hcp Gd, hcp Zn and O₂ molecules.", "Our list of phases has no other structure of this formula, so none was compared.", "Its gap is called direct or indirect in the zone of the magnetic cell, which is twice as large as the crystal's primitive cell and folds its bands.", "The gap in r²SCAN is typically 20 to 30% too narrow, by our tests.", "r²SCAN can choose the wrong magnetic order, or give one to a crystal that really has none."], "caution": "Some of these results are doubtful; see the notes after them.", "structure": {"cell": {"a": 13.507, "b": 3.605, "c": 9.823, "beta": 120.53}, "sites": [["Gd", "4i", 0.1136, 0, 0.4515], ["Gd", "4i", 0.3444, 0, 0.1867], ["Zn", "4i", 0.3458, 0, 0.7865], ["O", "4i", 0.0796, 0, 0.6546], ["O", "4i", 0.2551, 0, 0.3655], ["O", "4i", 0.2966, 0, 0.9298], ["O", "4i", 0.4525, 0, 0.7212]], "relaxed_in": "r²SCAN", "before_relaxation": {"source": "a guess, made by putting other elements into another crystal's structure, and relaxing or resizing it with learned potentials", "space_group": "C2/m", "cell": {"a": 13.478, "b": 3.621, "c": 9.824, "beta": 120.47}, "sites": [["Gd", "4i", 0.1129, 0, 0.4506], ["Gd", "4i", 0.3443, 0, 0.1862], ["Zn", "4i", 0.3439, 0, 0.7837], ["O", "4i", 0.0802, 0, 0.6549], ["O", "4i", 0.2545, 0, 0.365], ["O", "4i", 0.2965, 0, 0.9299], ["O", "4i", 0.4528, 0, 0.7202]]}}, "values": {"formation_energy_eV_per_atom": -3.073, "energy_above_hull_meV_per_atom": 53, "cohesive_energy_eV_per_atom": 6.06, "band_gap_eV": 3.45, "gap_is_direct": true, "least_direct_gap_eV": 3.45, "density_g_per_cm3": 7.16, "volume_Å3_per_atom": 14.72, "magnetic_order": "antiferromagnetic", "kind_of_order_is_decided_in_this_method": false, "net_moment_μB_per_formula_unit": 0.0, "dimensions_of_bonding": 3, "is_polar": false, "nearest_neighbours_Å": {"Zn–O": 1.84, "Gd–O": 2.26}, "neighbours": {"Gd1": "7 O at 2.26 to 2.53 Å and 3 Zn (1 at 3.19 and 2 at 3.21 Å)", "Gd2": "7 O at 2.26 to 2.59 Å", "Zn": "4 O (1 at 1.84, 1 at 1.85 and 2 at 2.30 Å, the nearest two 156° apart) and 5 Gd (1 at 3.19, 2 at 3.21 and 2 at 3.26 Å)", "O1": "4 Gd (3 at 2.26 and 1 at 2.27 Å)", "O2": "2 Zn at 2.30 Å and 4 Gd (1 at 2.45, 2 at 2.53 and 1 at 2.59 Å)", "O3 and O4": "1 Zn at 1.84 to 1.85 Å and 3 Gd at 2.26 to 2.44 Å"}, "shortest_distances_of_other_pairs_Å": {"Gd–Gd": 3.61, "Zn–Zn": 3.61}, "lowest_mixture_of_other_formulas": [{"formula": "Gd2O3", "space_group": "Ia-3", "share_of_atoms": 0.714, "formation_energy_eV_per_atom": -3.722, "structure_is_from": "the Materials Project"}, {"formula": "ZnO", "space_group": "P6_3mc", "share_of_atoms": 0.286, "formation_energy_eV_per_atom": -1.636, "structure_is_from": "the Materials Project"}], "energy_above_that_mixture_meV_per_atom": 53}, "notes_on_the_results": {"notes": ["Through its 7 O, Gd1 shares edges with 9 Gd and 3 Zn, and corners with 1 Gd and 2 Zn. Through its 7 O, Gd2 shares edges with 8 Gd and 2 Zn, and corners with 1 Gd and 2 Zn. Through its 4 O, Zn shares edges with 5 Gd, and corners with 4 Gd and 2 Zn (Zn–O–Zn 103°).", "The relaxed crystal is itself among the listed phases, one built by analogy with a form of Gd₂HgO₄.", "The magnetic order is undecided, since the lowest states are too close to rank with confidence."]}, "run_times": {"relaxation_and_ground_state": ["The learned potential PET-OMat, first guess at the structure, which DFT may not use (14 atoms): 10 s on 4 vCPUs (AMD EPYC).", "r²SCAN single point, 10 runs (14 atoms, spin-polarised): from 13 s to 25 s (both of those: 54 k-points, light settings) on 4 vCPUs (AMD EPYC), summing to 3.0 min.", "r²SCAN single point, 23 runs (spin-polarised): from 6 s (28 atoms, 30 k-points, light settings) to 17 s (14 atoms, 200 k-points) on 16 vCPUs (AMD EPYC), summing to 4.0 min.", "r²SCAN relaxation (14 atoms, 54 k-points, spin-polarised, 5 steps): 9 s on 16 vCPUs (AMD EPYC).", "r²SCAN single point with band energies, 2 runs (28 atoms, 100 k-points, spin-polarised): 20 s (bands at 5 k-points) and 37 s (bands at 71 k-points) on 16 vCPUs (AMD EPYC).", "Together these used 95 vCPU-minutes."]}}